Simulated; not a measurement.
{"property": "migration barrier of a dopant or an impurity", "host": "GaSb", "host_structure": "zinc-blende", "guest": "Ni", "defect": "interstitial Ni", "charge": 0, "unpaired_electrons": 0, "choice_of_charge": "A rough first look in r²SCAN tried the charges +2, +1 and 0, and set aside +2, for which it had no lowest form that held its carriers. This one was taken as the lowest of the rest over part of the gap. It needn't be the stable one at a given Fermi level.", "definition": "The highest point of the lowest path that was found on which the guest can travel without end in at least one direction, counted from the defect's lowest form (a form is a relaxed local minimum), at a fixed charge and spin. As for diffusion in equilibrium, the path needn't pass through that form, though a guest that starts there has to get out of it first. The guest may take a host atom's site while that atom stays beside it (within 3.3 Å for the lowest form, unless the path has a lower one, and about 4.7 Å on the way, or 0.3 Å more in the larger cell). It leaves out the energy to form the defect, and any trapping at others.", "method": "Plane-wave PAW DFT in our DFT code, on the host's r²SCAN lattice, with the supercell fixed and all atoms free. Forms were relaxed from many starts and joined by climbing-image elastic bands, in r²SCAN at 420 eV, in 64 sites with 2×2×2 k-points. The search then went on from its low forms and hops in 128 sites with one mean-value k-point. In all it took 50 relaxations and 18 bands in r²SCAN. r²SCAN's barrier is from single points on the deciding structures, at 520 eV with 2×2×2 k-points. HSE06's adds to each of those the change from r²SCAN to HSE06 in the 64-site cell, where both relaxed the forms and the bands. HSE06 had no search of its own. The barrier has no spin polarisation. Single points at 420 eV, with the searches' k-points, then tested the lowest form and the highest saddle against r²SCAN's triplet and, if that lay under 2.5 eV above, against a start with opposite spins. Warnings about magnetism can come from those. There is no zero-point, thermal, spin–orbit or added dispersion term.", "known_errors": "Against measured barriers of interstitials, r²SCAN missed 13 in covalent semiconductors, mostly silicon, by 0.11 eV on average (at worst 0.75 too low); 5 of H, Li and He in TiO₂, SnO₂ and In₂O₃ by 0.42 eV on average (at worst 1.15 too low); and 10 loosely measured ones, most in nitrides, by 0.43 eV on average (at worst 1.15 too low). HSE06 did about as well. None was of a halogen or in HfO₂, ZrO₂ or Al₂O₃, and a measured barrier can include trapping or be along a harder direction. The search can miss a lower form or path. A second one, with other random starts and twice the effort, moved 3 of 97 barriers by over 0.1 eV. VASP, on the same structures, came within 0.02 eV of 18 r²SCAN barriers of closed-shell defects in hosts with a gap, on average, and 0.11 at worst.", "migration_barrier_eV": {"r2SCAN": 0.46, "HSE06": 0.42}, "r2SCAN_barrier_is_for_travel": "in all three dimensions", "directions": {"about": "These are r²SCAN's as relaxed, and those by extent count from form A. Directions and planes are in the conventional cell, and stand for their equivalents, which together may span more dimensions than one path does. All but the lowest had a lighter search, and so are upper bounds.", "r2SCAN_barriers_by_extent_of_travel_eV": {"in all three dimensions": 0.49}}, "path": {"about": "Structures and energies here are r²SCAN's as relaxed, before the final single points, and energies count from form A. A letter stands for all of a form's copies by symmetry, and a hop may be taken either way. Up to five of the lowest forms are listed, with those on the path. Other atoms than those named may lie well off their sites. A hop's end can differ from its form's energy, since with few k-points the copies do, and since nearly alike structures count as one form.", "forms": {"A": {"r2SCAN_energy_eV": 0.0, "is": "Ni between the sites. Nearest to the guest are 3 Ga at 2.50 Å and 3 Sb at 2.61 Å."}, "B": {"r2SCAN_energy_eV": 0.55, "is": "Ni on a site of Ga, with a displaced Ga atom 2.3 Å from it. Nearest to the guest are 1 Ga at 2.30 Å and 4 Sb at 2.51 to 2.52 Å."}}, "hops": [{"hop": 1, "between": ["A", "A"], "largest_moves": "Ni by 2.3 Å", "r2SCAN_energies_along_it_eV": [0.0, 0.07, 0.32, 0.49, 0.32, 0.08, 0.0], "is_the_highest": true}, {"hop": 2, "between": ["A", "A"], "largest_moves": "Ni by 2.0 Å", "r2SCAN_energies_along_it_eV": [0.0, 0.19, 0.44, 0.32, 0.15, 0.08]}], "a_sequence_of_hops_that_repeats": [1, 2], "at_the_highest_saddle": "Nearest to the guest are 1 Ga at 2.39 Å, 2 Sb at 2.46 to 2.57 Å, 2 Ga at 2.94 Å and 2 Sb at 2.97 Å."}, "r2SCAN_as_relaxed_by_sites_in_the_supercell_eV": {"64": 0.45, "128": 0.49, "64, for the larger cell's form and saddle": 0.45}, "structures": {"about": "The cells are the host's r²SCAN ones. The atoms are those within 4.5 Å of the guest, in Å from it, as r²SCAN relaxed them. The saddle needn't lie beside the lowest form.", "space_group": "F-43m (216)", "conventional_cell_ang": [[6.132, 0.0, 0.0], [0.0, 6.132, 0.0], [0.0, 0.0, 6.132]], "supercell_ang": [[0.0, 12.265, 12.265], [12.265, 0.0, 12.265], [12.265, 12.265, 0.0]], "lowest_form": ["Ni 0.00 0.00 0.00", "Ga -2.22 -0.80 -0.80", "Ga 0.80 -0.80 2.23", "Ga 0.80 2.23 -0.81", "Sb -0.68 -2.43 0.69", "Sb -0.68 0.69 -2.43", "Sb 2.43 0.69 0.69", "Ga -2.24 2.25 2.25", "Sb -3.78 0.72 0.72", "Sb -0.71 0.72 3.78", "Sb -0.71 3.78 0.71", "Sb 2.37 -2.36 -2.36", "Ga 3.93 -0.85 -0.85", "Ga 0.86 -3.93 -0.85", "Ga 0.86 -0.85 -3.93"], "highest_saddle": ["Ni 0.00 0.00 0.00", "Ga -2.38 0.09 -0.09", "Sb -1.01 -1.59 1.59", "Sb -0.87 1.71 -1.71", "Ga 0.55 -2.89 -0.10", "Ga 0.55 0.10 2.89", "Sb 2.09 -1.33 -1.64", "Sb 2.09 1.64 1.34", "Ga 0.62 0.18 -3.26", "Ga 0.62 3.26 -0.18", "Ga 3.70 0.15 -0.15"]}, "warnings_in_any_run_including_those_set_aside": {"cutoff_below_recommended": "The cutoff of 420 eV is below the recommended 500 eV.", "lost_moment": "An atom or the cell lost its initial magnetic moment."}, "run_times": ["a first look at one charge, with several r²SCAN relaxations side by side, in our DFT code (65 atoms): 1,314 s on 16 vCPUs (AMD EPYC).", "a stretch of the search, which is many r²SCAN relaxations and elastic bands, in our DFT code, 3 runs (65 to 129 atoms): 2,100 to 6,651 s each on 16 vCPUs (AMD EPYC).", "r²SCAN single point, in our DFT code, 2 runs (65 atoms): 103 to 174 s each on 16 vCPUs (AMD EPYC).", "r²SCAN single point, at the higher cutoff and on the finer mesh, in our DFT code, 3 runs (129 atoms): 267 to 300 s each on 16 vCPUs (AMD EPYC).", "relaxations in r²SCAN and then in HSE06, in our DFT code (65 atoms): 473 s on 16 vCPUs (AMD EPYC).", "elastic bands in r²SCAN and then in HSE06, with their ends' relaxations, in our DFT code, 2 runs (65 atoms): 752 to 1,032 s each on 32 vCPUs (AMD EPYC).", "HSE06 single point, in our DFT code (65 atoms): 387 s on 16 vCPUs (AMD EPYC).", "r²SCAN single points that test a closed shell against spin-polarised states, in our DFT code (129 atoms): 717 s on 16 vCPUs (AMD EPYC).", "r²SCAN and HSE06 single points that test a closed shell against spin-polarised states, in our DFT code, 2 runs (65 atoms): 2,577 to 2,675 s each on 16 vCPUs (AMD EPYC)."]}